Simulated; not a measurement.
{"formula": "Mg3In2", "space_group": "R-3m", "property": "plasma frequency and Fermi velocity", "method": {"name": "r²SCAN", "program": "The DFT code and BoltzTraP2 26.3.1", "known_error": "In our tests on 28 metals, its plasma frequencies missed the measured ones by 13% in the median and were mostly too high, most of all in the magnets Fe and FeSn, at 1.7 and 2.6 times the measured."}, "notes": ["BoltzTraP2 interpolated the bands from 1456 irreducible k-points. The sums over the Fermi surface are at 300 K, without spin–orbit coupling. The plasma frequency is Drude's, unscreened. All electrons are taken to have one mean free path λ, which isn't calculated. Correlations that make electrons heavier are left out."], "values": {"plasma_frequency_eV": 7.77, "rms_fermi_velocity_1e5_m_per_s": 12.0, "resistivity_times_mean_free_path_1e-16_ohm_m2": 10.4, "lowest_plasma_frequency_eV": 6.94, "highest_plasma_frequency_eV": 8.15, "resistivity_times_mean_free_path_along_best_axis_1e-16_ohm_m2": 9.67, "resistivity_times_mean_free_path_along_worst_axis_1e-16_ohm_m2": 12.4}, "structure": {"cell": {"a": 3.314, "c": 36.687}, "sites": [["Mg", "3a", 0, 0, 0], ["Mg", "6c", 0, 0, 0.2009], ["In", "6c", 0, 0, 0.3992]], "relaxed_in": "r²SCAN", "starting_structure": "a calculated one from the Alexandria database"}, "ground_state": {"method": "r²SCAN", "program": "dft", "energy_above_hull_meV_per_atom": 53, "magnetic_order": "none"}, "notes_on_the_results": {"notes": ["The plasma frequency is 8.15 eV in the ab plane and 6.94 along c, with a root mean square of 7.77. On their own k-mesh, these sums have 0.37 states per eV and atom at the Fermi level.", "The resistivity times λ is 9.67 × 10⁻¹⁶ Ω m² in the ab plane and 12.4 along c, with a harmonic mean of 10.4."]}, "run_times": {"this_property": ["r²SCAN single point with band energies, 5 runs (5 atoms, 432 k-points): from 10 s (bands at 72 k-points) to 15 s (bands at 320 k-points) on 4 vCPUs (AMD EPYC), summing to 63 s.", "r²SCAN single point with band energies, 2 runs (5 atoms, 432 k-points): 6 s (bands at 515 k-points) and 12 s (bands at 1,456 k-points) on 16 vCPUs (AMD EPYC).", "BoltzTraP2, band interpolation and Boltzmann transport, 4 runs (5 atoms, 5 bands): from 9 s (72 irreducible k-points) to 21 s (1,456 irreducible k-points) on 4 vCPUs (Intel Xeon), summing to 58 s.", "Together these used 13 vCPU-minutes."]}}